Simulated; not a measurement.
{"formula": "GaTeI", "space_group": "Pmn2_1", "property": "effective masses", "method": {"name": "r²SCAN+rVV10 without spin–orbit coupling or phonons, as the bare bands' conductivity masses, averaged over each edge's carriers at 300 K", "program": "The DFT code and BoltzTraP2 26.3.1", "known_error": "In our tests against HSE06 with spin–orbit coupling, r²SCAN's mean masses were 8% off for the electrons of 12 semiconductors and 13% off for the holes of nine, which were mostly too light."}, "notes": ["The layers lie in the ac plane.", "A carrier's mass is the harmonic mean over directions.", "The distance to the next band is the least at one k-point, among the states within 0.1 eV of the edge.", "Spin–orbit coupling on its heavy atoms can change the masses markedly.", "Coordinates of k are in the reciprocal axes of the conventional cell.", "The remaining notes are on the crystal's structure and ground state.", "The gap in r²SCAN+rVV10 is typically 20 to 30% too narrow, by our tests.", "With spin–orbit coupling a gap in r²SCAN+rVV10 is usually too narrow, so it needn't be nearer the real one than the gap without."], "structure": {"cell": {"a": 4.151, "b": 8.437, "c": 5.968}, "sites": [["Ga", "2a", 0, 0.1152, 0], ["Te", "2a", 0, 0.8476, 0.2257], ["I", "2a", 0, 0.3629, 0.2396]], "relaxed_in": "r²SCAN+rVV10", "starting_structure": "a calculated one from the Alexandria database"}, "values": {"electron_mass_mₑ": 0.36, "electron_masses_by_direction_mₑ": {"along a": 0.21, "along c": 0.49, "along b": 0.68}, "electron_mass_within_layers_mₑ": 0.29, "electron_density_of_states_mass_mₑ": 0.64, "effective_density_of_conduction_states_at_300_K_per_cm3": 1.3e+19, "conduction_bottom_at": "near k = (0, 0, 0.4)", "distance_to_the_next_conduction_band_eV": 0.0, "hole_mass_mₑ": 0.78, "hole_masses_by_direction_mₑ": {"along a": 0.33, "along c": 1.2, "along b": 37}, "hole_mass_within_layers_mₑ": 0.52, "hole_density_of_states_mass_mₑ": 1.6, "effective_density_of_valence_states_at_300_K_per_cm3": 4.9e+19, "valence_top_at": "Γ", "distance_to_the_next_valence_band_eV": 0.14}, "ground_state": {"method": "r²SCAN+rVV10", "program": "dft", "energy_above_hull_meV_per_atom": 0, "magnetic_order": "none"}, "run_times": {"this_property": ["r²SCAN+rVV10 single point with band energies, 2 runs (6 atoms, 48 k-points): 12 s (bands at 1 k-point) and 34 s (bands at 60 k-points) on 4 vCPUs (Intel Xeon).", "r²SCAN+rVV10 single point with band energies, 5 runs (6 atoms, 48 k-points): from 13 s (bands at 247 k-points) to 34 s (bands at 251 k-points) on 16 vCPUs (Intel Xeon), summing to 1.7 min.", "BoltzTraP2, band interpolation and Boltzmann transport (6 atoms, 6 bands, 766 irreducible k-points): 20 s on 4 vCPUs (Intel Xeon).", "Together these used 31 vCPU-minutes."]}}